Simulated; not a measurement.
{"formula": "CaBi2S2F4", "space_group": "I4/mmm", "property": "relaxed structure and formation energy", "method": {"name": "r²SCAN", "program": "dft", "known_error": "On oxides and halides in our tests, it missed measured formation enthalpies by 0.07 eV per atom and volumes by 1% on average. Its competing phases and elements may have used any of our builds. Put on one zero, their energies agreed within 0.13 meV per atom in nine of ten, but about one magnetic run in fifty ended in another state."}, "notes": ["A learned potential took the relaxation's first steps, and DFT finished it. No distortion of lower symmetry was looked for, except any that an order of spins or orbitals brings, so the crystal may be unstable against one.", "The values with spin–orbit coupling rest on a further run, with no atom moved. All the others leave it out. In our tests on four compounds of Pb, formation energies lay 0.12 eV per atom below measured enthalpies on average without the coupling, and 0.03 below with it.", "The hull is built from a list of measured and predicted phases of these elements, in the same method. Most of those were relaxed by a learned potential and then loosely by DFT, which in a few left the potential's cell as it was.", "Without spin–orbit coupling, which lowers free atoms of Tl, Pb, Bi and Po, the cohesive energy is too high.", "Our list of phases has no other structure of this formula, so none was compared.", "Without spin–orbit coupling, the gap in r²SCAN of a compound of Pb, Bi or Po can be far wider than the real one, as it is in PbTe and Bi₂Te₃.", "With spin–orbit coupling a gap in r²SCAN is usually too narrow, so it needn't be nearer the real one than the gap without."], "values": {"formation_energy_eV_per_atom": -2.325, "energy_above_hull_meV_per_atom": 22, "cohesive_energy_eV_per_atom": 4.11, "band_gap_eV": 2.37, "gap_is_direct": false, "least_direct_gap_eV": 2.5, "density_g_per_cm3": 6.71, "volume_Å3_per_atom": 16.44, "magnetic_order": "none", "formation_energy_with_spin_orbit_eV_per_atom": -2.229, "band_gap_with_spin_orbit_eV": 1.62, "least_direct_gap_with_spin_orbit_eV": 1.65, "dimensions_of_bonding": 3, "is_polar": false, "nearest_neighbours_Å": {"Ca–F": 2.37, "Bi–F": 2.57, "Bi–S": 2.82}, "neighbours": {"Ca": "8 F at 2.37 Å [CaF₈ cube]", "Bi": "4 F at 2.57 Å and 5 S (1 at 2.82 and 4 at 2.89 Å)", "S": "5 Bi (1 at 2.82 and 4 at 2.89 Å)", "F": "2 Ca at 2.37 Å and 2 Bi at 2.57 Å"}, "shortest_distances_of_other_pairs_Å": {"Ca–Ca": 3.91, "Bi–Bi": 3.91}, "lowest_mixture_of_other_formulas": [{"formula": "Bi2S3", "space_group": "Pnma", "share_of_atoms": 0.37, "formation_energy_eV_per_atom": -0.427, "structure_is_from": "the Materials Project"}, {"formula": "CaF2", "space_group": "Fm-3m", "share_of_atoms": 0.333, "formation_energy_eV_per_atom": -4.245, "structure_is_from": "the Materials Project"}, {"formula": "BiF3", "space_group": "Pnma", "share_of_atoms": 0.296, "formation_energy_eV_per_atom": -2.612, "structure_is_from": "the Materials Project"}], "energy_above_that_mixture_meV_per_atom": 22}, "structure": {"cell": {"a": 3.906, "c": 19.394}, "sites": [["Ca", "2a", 0, 0, 0], ["Bi", "4e", 0, 0, 0.3451], ["S", "4e", 0, 0, 0.1995], ["F", "8g", 0, 0.5, 0.0689]], "relaxed_in": "r²SCAN", "before_relaxation": {"source": "a calculated one, made by putting other elements into a structure from the Materials Project or the Crystallography Open Database and relaxing it with the learned potential PET-OMat", "space_group": "I4/mmm", "cell": {"a": 3.936, "c": 19.544}, "sites": [["Ca", "2a", 0, 0, 0], ["Bi", "4e", 0, 0, 0.3448], ["S", "4e", 0, 0, 0.1998], ["F", "8g", 0, 0.5, 0.0695]]}}, "notes_on_the_results": {"notes": ["Through its 8 F, Ca shares edges with 4 Ca and 8 Bi. Through its 5 S and 4 F, Bi shares faces with 4 Bi, edges with 4 Ca and 4 Bi, and corners with 4 Bi.", "The formation energy is relative to fcc Ca, rhombohedral Bi, orthorhombic S₈ and F₂ molecules.", "No moments survive from a start with parallel spins.", "The band gap is indirect, from a point near k = (0.35, 0, 1) to the zone-boundary point k = (0, 0, 1). The least direct gap lies at the zone-boundary point k = (0, 0, 1). Here k is in the reciprocal axes of the conventional cell."]}, "run_times": {"relaxation_and_ground_state": ["The learned potential PET-MAD, first guess at the structure, which DFT may not use (9 atoms): 10 s on 4 vCPUs (Intel Xeon).", "r²SCAN single point, 2 runs (9 atoms): 5 s (49 k-points) and 9 s (64 k-points, spin-polarised) on 4 vCPUs (AMD EPYC).", "r²SCAN relaxation, 2 runs (9 atoms): 14 s (64 k-points, 6 steps) and 19 s (256 k-points, 4 steps) on 4 vCPUs (AMD EPYC).", "r²SCAN single point with band energies, 3 runs (9 atoms, 64 k-points): from 7 s (bands at 10 k-points) to 14 s (bands at 60 k-points) on 4 vCPUs (AMD EPYC), summing to 29 s.", "r²SCAN+SOC single point with band energies (9 atoms, 49 k-points, bands at 9 k-points): 12 s on 4 vCPUs (AMD EPYC).", "r²SCAN+SOC single point with band energies (9 atoms, 49 k-points, with a search for the band edges over many further k-points): 12 s on 16 vCPUs (AMD EPYC).", "Together these used 9.7 vCPU-minutes."]}}